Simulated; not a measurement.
{"formula": "CaMg2Ni9", "space_group": "R-3m", "property": "vacancy", "of": {"defect": "Ni vacancy", "site": ["Ni", "6c", 0, 0, 0.3336], "charge": 0}, "method": {"name": "r²SCAN supercell, relaxed in a fixed cell", "program": "dft", "known_error": "In 25 pure metals the vacancy's energy was 0.3 eV from the measured one on average and up to 1.1 eV off; no alloy or metallic compound was checked, and of magnetic compounds only two oxides, whose O vacancies were 0.3 and 0.9 eV too high."}, "notes": ["It is in a ferromagnetic supercell of 48 atoms that repeats every 9.6 Å.", "In the compound the chemical potential of Ni is at most its element's, and wherever it is lower, the vacancy costs less by as much.", "An element's sites are numbered in the order in which the structure lists them.", "The remaining notes are on the crystal's structure and ground state.", "r²SCAN can give a metal moments that are too large, or that the real one lacks, and can choose the wrong order."], "values": {"formation_energy_with_its_atom_put_in_its_element_eV": 0.82, "the_same_with_no_atom_moved_eV": 0.98, "element_as": "ferromagnetic fcc Ni (space group Fm-3m)", "change_of_net_moment_muB": -0.5}, "structure": {"cell": {"a": 4.821, "c": 23.338}, "sites": [["Ca", "3a", 0, 0, 0], ["Mg", "6c", 0, 0, 0.1434], ["Ni", "3b", 0, 0, 0.5], ["Ni", "6c", 0, 0, 0.3336], ["Ni", "18h", 0.1654, 0.8346, 0.2491]], "relaxed_in": "r²SCAN", "starting_structure": "a calculated one from the Materials Project"}, "ground_state": {"method": "r²SCAN", "program": "dft", "energy_above_hull_meV_per_atom": 0, "magnetic_order": "ferromagnetic"}, "notes_on_the_results": {"notes": ["Of the sites that DFT relaxed, the cheapest is Ni2.", "Relaxing moves the nearest atoms: 9 Ni by 0.03 Å outwards on average; 3 Ca by 0.13 Å inwards.", "A learned potential (PET-OMat) gave DFT its first guesses, and found no other low minimum by pushing the atoms around this vacancy. Also relaxed: Ni1, 0.66 eV higher (its largest move is Ni's 0.05 Å); Ni3, 0.68 eV higher (its largest move is Ni's 0.04 Å). That comparison is only on the relaxation's coarser k-points."]}, "run_times": {"this_property": ["The learned potential PET-OMat, relaxations of a supercell with a vacancy (47 atoms, 3 defect positions): 27 s on 16 vCPUs (AMD EPYC).", "r²SCAN relaxation in a fixed cell, 4 runs (3×3×3 k-mesh, spin-polarised, 4 steps): from 23 s to 98 s (both of those: 47 atoms) on 16 vCPUs (AMD EPYC), summing to 3.9 min.", "r²SCAN single point, 5 runs (spin-polarised): from 21 s (47 atoms, 3×3×3 k-mesh) to 2.7 min (47 atoms, 6×6×6 k-mesh) on 16 vCPUs (AMD EPYC), summing to 5.3 min.", "r²SCAN single point (12 atoms, 108 k-points, spin-polarised): 14 s on 4 vCPUs (AMD EPYC).", "Together these used 2.6 vCPU-hours.", "Its runs, timed or not, include those on the perfect crystal, but not any shared ones behind its element's energy."]}}